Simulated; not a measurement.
{"material": "ZrO2 with N on 3.12% of the anion sites and compensating vacancies on 1.56% of the O sites, as a (111) film at -2% biaxial strain", "series": ["Fluorite oxides with 2 N on anion sites and 1 anion vacancy, in a cell of 32 formula units, as a (111) film at -2% strain: the host changes", "ZrO2 with 2 N on anion sites and 1 anion vacancy, in a cell of 32 formula units, as a (111) film: the strain changes"], "method": "Plane-wave PAW DFT in our DFT code, with static nuclei, in a neutral periodic cell of 32 formula units, Zr32O61N2. Structures were searched with the learned potential PET-MAD, which also proposed the steps, and relaxed on r²SCAN+rVV10's forces at the k-point (¼, ¼, ¼). Values in r²SCAN, PBEsol and LDA are each relaxed again in that functional, on its own lattice, and HSE06's are single points on the r²SCAN+rVV10 structures. Energies, gaps and charges are taken on four k-points that include Γ, after a search for lower electronic states, which also tries spin in the main method, and in the others if the gap is narrow. A gap is between the last filled and the first empty level there, a defect's included. The smooth cutoff is centred at 570 eV, or 510 eV in HSE06. The film is a bulk cell with no surfaces, whose plane is held at this strain from the same composition's stress-free polar phase (positive is tensile). It can stretch and shear out of that plane. The polar phase's long axis is a, its polar and spacer layers alternate along b, and its polar axis is c. Space groups are those of the pure oxides. The starting state was tested for a plateau by relaxing its atoms further, towards 0.001 eV/Å, and then its cell if they moved, and any fall of over 0.5 meV per formula unit was kept. The reversed states and any minimum on a route weren't tested so. Coordinations are Hoppe's effective ones, with their weighted bond lengths. The dopants' and vacancies' sites aren't searched again in the reversed state, so it can differ in energy. Uniform reversal is a climbing elastic band on which the rows of anions along c are held in step, as is the ions' net shift along a and b. The atoms are otherwise free. A barrier is its top over the starting state. That top wasn't tested for a second unstable direction, so a lower way may lie beside it. The polarisation is half the charge that a reversal moves along c, by Berry phases. Those phases, and the images' and the reversed state's energies, are at (¼, ¼, ¼). The steepest slope is the field along c at which the band's own path would run downhill throughout. Nothing is relaxed in a field, so it only estimates the intrinsic coercive field. Real films switch by nuclei and moving walls, at lower fields. The free path holds no atoms, and its barrier depends on the cell's size. It was searched with PET-MAD, on which its way between the saddles rests. The other methods have only the saddle that is highest in the main one.", "known_errors": ["The checks against measurements give mean differences, for r²SCAN+rVV10 unless another method is named. Our marks were set beforehand. A value's is in brackets, and changes between compositions or stresses have to be within 50% of their size, with 80% going the right way.", "The polarisation by the tetragonal route, against spontaneous ones inferred from Y-doped HfO2 films: 12% off on 3 values (mark 20%). This met our marks.", "That polarisation, against √3 times the remanent one of (111) HfO2 films with Ce, Y or Zr: 2.1 times as large on 5 values (mark 20%); the changes are 46% off; 2 of 2 go the right way. This missed our marks. A remanent value counts only the part of a film that is polar and switches.", "The steepest slope of a uniform reversal's energy against its polarisation, on the route where it's least, against the coercive fields along c of (111) HfO2 films with Ce, Y or Zr: 7.7 times as large on 5 values (mark 50%). This missed our marks. Films switch by nuclei and moving walls.", "Barriers have no measured values. Other dopants weren't checked, nor the effects of vacancies or strain.", "VASP's r²SCAN+rVV10 differs by 4% on 22 barriers (of 74 meV per formula unit on average).", "In undoped crystals, on 24 barriers (of 106 meV per formula unit on average), the differences from the RPA are 5% for r²SCAN+rVV10, 7% for r²SCAN, 5% for PBEsol, 9% for LDA and 12% for HSE06.", "The free path is searched twice, the second time harder, and the lower sound one is kept. ", "Our DFT code warns that the Berry phases' mesh is coarse, but 2×2×4 k-points changed 15 polarisations by 0.3% at most.", "Another quasi-random arrangement of the dopants changed 48 uniform barriers by 11% on average, and 37 meV per formula unit at most."], "starting_state": {"r²SCAN+rVV10": {"a_b_c_A": [5.221, 5.041, 5.07], "angles_deg": [88.3, 88.6, 88.5], "volume_per_cation_site_A3": 33.33, "by_element": {"Zr": {"coordination": 6.7, "bond_A": 2.133, "bader_charge_e": 2.67}, "O": {"coordination": 3.4, "bond_A": 2.133, "bader_charge_e": -1.35}, "N": {"coordination": 3.9, "bond_A": 2.121, "bader_charge_e": -1.69}}, "mean_anion_shifts_from_fluorite_A": {"tetragonal_along_a": 0.334, "polar_along_c": 0.279, "antipolar_along_c": 0.268}, "mean_stress_in_the_plane_GPa": -7.6}, "gap_eV": {"r²SCAN+rVV10": 3.75, "HSE06": 4.75}}, "uniform_reversal": {"by the tetragonal structure": {"motion": "The threefold oxygens go back through their fluorite sites, and the same layers end polar.", "barrier_meV_per_formula_unit": {"r²SCAN+rVV10": 29.8, "r²SCAN": 28.5, "PBEsol": 28.4, "HSE06": 27.5}, "polarisation_uC_per_cm2": {"r²SCAN+rVV10": 51.6, "r²SCAN": 50.0, "PBEsol": 52.3, "LDA": 53.3}, "steepest_slope_as_a_field_there_and_back_MV_per_cm": {"r²SCAN+rVV10": [7.3, 6.3], "r²SCAN": [8.2, 5.2], "PBEsol": [7.9, 6.2], "LDA": [9.4, 8.9]}, "reversed_state's_energy_meV_per_formula_unit": {"r²SCAN+rVV10": 17.6, "r²SCAN": 16.9, "PBEsol": 16.3, "LDA": 17.3}, "r²SCAN+rVV10": {"tetragonal_minimum": "yes", "polarisation_normal_to_the_film_uC_per_cm2": 30.8, "anions'_mean_travel_against_the_cations_A": 0.548, "effective_charge_of_an_anion_over_that_travel_e": -1.99, "images": {"charge_switched_uC_per_cm2": [0.0, 6.9, 14.3, 23.3, 31.7, 41.4, 51.2, 61.8, 72.4, 83.3, 89.7, 96.5, 103.3], "energy_meV_per_formula_unit": [0.0, 5.4, 16.2, 23.0, 18.5, 6.2, -1.0, 7.5, 22.8, 29.7, 27.5, 21.4, 17.6], "largest_force_left_eV_per_A": 0.07}}, "top": {"r²SCAN+rVV10": {"a_b_c_A": [5.217, 5.049, 5.094], "angles_deg": [88.0, 88.4, 88.4], "volume_per_cation_site_A3": 33.5, "by_element": {"Zr": {"coordination": 6.4, "bond_A": 2.13, "bader_charge_e": 2.67}, "O": {"coordination": 3.3, "bond_A": 2.13, "bader_charge_e": -1.35}, "N": {"coordination": 3.9, "bond_A": 2.132, "bader_charge_e": -1.71}}, "mean_anion_shifts_from_fluorite_A": {"tetragonal_along_a": 0.292, "polar_along_c": -0.157, "antipolar_along_c": -0.133}, "mean_stress_in_the_plane_GPa": -6.5}, "gap_eV": {"r²SCAN+rVV10": 3.74, "HSE06": 4.71}}}, "with the layers changing roles": {"motion": "The spacer layers turn polar as the polar ones turn into spacers. Halfway is the Pbcn structure, or the tetragonal one where the antipolar shift vanishes.", "barrier_meV_per_formula_unit": {"r²SCAN+rVV10": 51.7, "r²SCAN": 47.8, "PBEsol": 51.0, "HSE06": 48.0}, "polarisation_uC_per_cm2": {"r²SCAN+rVV10": 54.1, "r²SCAN": 51.2, "PBEsol": 54.1, "LDA": 56.0}, "steepest_slope_as_a_field_there_and_back_MV_per_cm": {"r²SCAN+rVV10": [10.0, 4.9], "r²SCAN": [8.4, 3.7], "PBEsol": [9.6, 4.8], "LDA": [12.9, 7.6]}, "reversed_state's_energy_meV_per_formula_unit": {"r²SCAN+rVV10": 42.1, "r²SCAN": 42.0, "PBEsol": 43.6, "LDA": 45.3}, "antipolar_shift_near_halfway_A": {"r²SCAN+rVV10": 0.01, "r²SCAN": 0.01, "PBEsol": 0.01, "LDA": 0.01}, "r²SCAN+rVV10": {"polarisation_normal_to_the_film_uC_per_cm2": 32.3, "anions'_mean_travel_against_the_cations_A": 0.569, "effective_charge_of_an_anion_over_that_travel_e": -2.01, "images": {"charge_switched_uC_per_cm2": [0.0, 11.1, 22.2, 32.6, 40.9, 46.9, 53.7, 59.3, 67.3, 77.2, 88.0, 98.0, 108.1], "energy_meV_per_formula_unit": [0.0, 10.6, 21.7, 18.8, 10.8, 5.8, 5.1, 11.0, 26.2, 44.5, 51.7, 47.3, 42.1], "largest_force_left_eV_per_A": 0.07}}, "top": {"r²SCAN+rVV10": {"a_b_c_A": [5.239, 5.047, 5.089], "angles_deg": [88.1, 88.2, 88.2], "volume_per_cation_site_A3": 33.59, "by_element": {"Zr": {"coordination": 6.4, "bond_A": 2.124, "bader_charge_e": 2.67}, "O": {"coordination": 3.3, "bond_A": 2.128, "bader_charge_e": -1.35}, "N": {"coordination": 3.1, "bond_A": 2.084, "bader_charge_e": -1.69}}, "mean_anion_shifts_from_fluorite_A": {"tetragonal_along_a": 0.314, "polar_along_c": -0.181, "antipolar_along_c": 0.171}, "mean_stress_in_the_plane_GPa": -7.3}, "gap_eV": {"r²SCAN+rVV10": 3.28, "HSE06": 4.18}}}, "across the cation planes": {"motion": "The threefold oxygens go on through a plane of cations, by the Pbcm structure. That moves charge the opposite way to the other two routes.", "barrier_meV_per_formula_unit": {"r²SCAN+rVV10": 134.1, "r²SCAN": 145.5, "PBEsol": 135.9, "LDA": 134.8, "HSE06": 164.7}, "polarisation_uC_per_cm2": {"r²SCAN+rVV10": 66.8, "r²SCAN": 67.8, "PBEsol": 66.7, "LDA": 67.9}, "steepest_slope_as_a_field_there_and_back_MV_per_cm": {"r²SCAN+rVV10": [14.4, 14.1], "r²SCAN": [15.3, 15.0], "PBEsol": [15.2, 15.5], "LDA": [15.4, 16.1]}, "reversed_state's_energy_meV_per_formula_unit": {"r²SCAN+rVV10": 19.0, "r²SCAN": 19.0, "PBEsol": 17.3, "LDA": 16.7}, "r²SCAN+rVV10": {"polarisation_normal_to_the_film_uC_per_cm2": 39.9, "anions'_mean_travel_against_the_cations_A": 0.706, "effective_charge_of_an_anion_over_that_travel_e": -2.0, "images": {"charge_switched_uC_per_cm2": [0.0, 8.2, 19.2, 33.4, 50.3, 70.3, 88.5, 104.3, 117.3, 126.7, 133.6], "energy_meV_per_formula_unit": [0.0, 7.7, 34.3, 76.7, 117.3, 134.3, 115.9, 74.0, 39.8, 23.2, 19.0], "largest_force_left_eV_per_A": 0.07}}, "top": {"r²SCAN+rVV10": {"a_b_c_A": [5.245, 4.984, 5.014], "angles_deg": [89.6, 88.9, 88.8], "volume_per_cation_site_A3": 32.75, "by_element": {"Zr": {"coordination": 6.1, "bond_A": 2.119, "bader_charge_e": 2.65}, "O": {"coordination": 3.1, "bond_A": 2.109, "bader_charge_e": -1.34}, "N": {"coordination": 4.0, "bond_A": 2.103, "bader_charge_e": -1.65}}, "mean_anion_shifts_from_fluorite_A": {"tetragonal_along_a": 0.372, "polar_along_c": 0.641, "antipolar_along_c": 0.639}, "mean_stress_in_the_plane_GPa": -6.0}, "gap_eV": {"r²SCAN+rVV10": 3.06, "HSE06": 4.07}}}}, "easiest_uniform_route": {"r²SCAN+rVV10": "by the tetragonal structure", "r²SCAN": "by the tetragonal structure", "PBEsol": "by the tetragonal structure", "HSE06": "by the tetragonal structure"}, "lowest_free_path_found": {"search": "PET-MAD relaxed 14 paths, towards 3 reversed states. The one that was kept, by its r²SCAN+rVV10 top, began as the route by the tetragonal structure, taken as a moving front. It has 3 high summits in PET-MAD, of which r²SCAN+rVV10 refined 1.", "barrier_meV_per_formula_unit": {"r²SCAN+rVV10": 24.0, "r²SCAN": 23.6, "PBEsol": 23.0, "LDA": 20.3, "HSE06": 23.2}, "r²SCAN+rVV10": {"barrier_eV_per_cell": 0.77, "barrier_over_the_lowest_uniform_one": 0.81, "rows_of_oxygen_at_the_top": {"under a fifth of the way": 0, "on their way": 4, "over four fifths of the way": 4}}, "top": {"r²SCAN+rVV10": {"a_b_c_A": [5.2, 5.056, 5.1], "angles_deg": [87.9, 88.5, 88.5], "volume_per_cation_site_A3": 33.47, "by_element": {"Zr": {"coordination": 6.5, "bond_A": 2.133, "bader_charge_e": 2.67}, "O": {"coordination": 3.3, "bond_A": 2.134, "bader_charge_e": -1.35}, "N": {"coordination": 3.9, "bond_A": 2.136, "bader_charge_e": -1.71}}, "mean_anion_shifts_from_fluorite_A": {"tetragonal_along_a": 0.289, "polar_along_c": -0.163, "antipolar_along_c": -0.134}, "mean_stress_in_the_plane_GPa": -6.1}, "gap_eV": {"r²SCAN+rVV10": 3.8, "HSE06": 4.78}}}, "changes": {"from": "ZrO2 with N on 3.12% of the anion sites and compensating vacancies on 1.56% of the O sites, as a (111) film at 0% biaxial strain", "the barrier to uniform reversal by the tetragonal structure, in meV per formula unit": {"r²SCAN+rVV10": -3.0, "r²SCAN": -4.4, "PBEsol": -4.2, "HSE06": -4.7, "methods_agree_on_the_sign": "yes"}, "the barrier to uniform reversal with the layers changing roles, in meV per formula unit": {"r²SCAN+rVV10": 1.4, "r²SCAN": -0.9, "PBEsol": 0.1, "HSE06": -1.3, "methods_agree_on_the_sign": "too close to tell"}, "the barrier to uniform reversal across the cation planes, in meV per formula unit": {"r²SCAN+rVV10": -13.3, "r²SCAN": -11.8, "PBEsol": -12.8, "LDA": -15.1, "HSE06": -11.6, "methods_agree_on_the_sign": "yes"}, "the barrier on the lowest free path found, in meV per formula unit": {"r²SCAN+rVV10": -6.2, "r²SCAN": -7.6, "PBEsol": -7.5, "LDA": -4.6, "HSE06": -8.5, "methods_agree_on_the_sign": "yes", "note": "The two paths differ in kind, as only one has its rows in step at its top."}, "the polarisation that reverses by the tetragonal structure, in μC/cm²": {"r²SCAN+rVV10": 2.7, "r²SCAN": 2.7, "PBEsol": 2.5, "LDA": 2.0, "methods_agree_on_the_sign": "yes"}, "the polarisation that reverses across the cation planes, in μC/cm²": {"r²SCAN+rVV10": 0.3, "r²SCAN": 0.2, "PBEsol": 0.5, "LDA": 1.4, "methods_agree_on_the_sign": "too close to tell"}}, "r²SCAN+rVV10_structure_at_the_top_by_the_tetragonal_structure": {"cell_A": [[10.43, 0.17, 0.186], [0.108, 10.096, 0.186], [0.108, 0.17, 10.187]], "fractional_positions": {"Zr": "0.9896 0.0053 0.0315; 0.0009 0.0167 0.5436; 0.0077 0.2438 0.2795; 0.0114 0.2390 0.7771; 0.9916 0.4943 0.0192; 0.9841 0.5158 0.5298; 0.0195 0.7282 0.2682; 0.0081 0.7436 0.7840; 0.2611 0.0089 0.2854; 0.2586 0.0094 0.7779; 0.2399 0.2449 0.0314; 0.2356 0.2474 0.5315; 0.2674 0.5065 0.2829; 0.2565 0.5058 0.7784; 0.2479 0.7533 0.0258; 0.2364 0.7494 0.5295; 0.4884 0.0056 0.0264; 0.4907 0.0043 0.5248; 0.5066 0.2515 0.2746; 0.5076 0.2411 0.7736; 0.4868 0.4992 0.0194; 0.4874 0.5101 0.5307; 0.5119 0.7439 0.2751; 0.5070 0.7419 0.7816; 0.7454 0.0141 0.2714; 0.7570 0.0058 0.7767; 0.7467 0.2575 0.0245; 0.7415 0.2510 0.5241; 0.7695 0.5171 0.2856; 0.7583 0.5084 0.7827; 0.7507 0.7524 0.0323; 0.7396 0.7448 0.5332", "O": "0.1417 0.1095 0.1537; 0.1104 0.1187 0.4024; 0.1105 0.1150 0.9093; 0.0823 0.3511 0.1243; 0.1721 0.3525 0.3652; 0.0791 0.3622 0.6258; 0.1583 0.3603 0.8789; 0.1513 0.6140 0.1506; 0.1208 0.6085 0.4009; 0.1375 0.6150 0.6501; 0.1098 0.6143 0.9017; 0.0896 0.8548 0.1190; 0.1390 0.8663 0.3785; 0.0796 0.8522 0.6275; 0.1650 0.8558 0.8703; 0.3920 0.1365 0.1510; 0.3575 0.1401 0.4000; 0.3931 0.1367 0.6494; 0.3578 0.1364 0.8998; 0.3323 0.3928 0.1222; 0.4258 0.4041 0.3703; 0.3282 0.4001 0.6182; 0.4124 0.3925 0.8682; 0.4028 0.6365 0.1468; 0.3611 0.6446 0.3986; 0.3874 0.6421 0.6509; 0.3563 0.6325 0.8978; 0.3361 0.8934 0.1288; 0.4155 0.8960 0.3714; 0.3278 0.8988 0.6165; 0.4133 0.8879 0.8822; 0.6408 0.1220 0.1429; 0.6054 0.1211 0.3963; 0.6421 0.1126 0.6445; 0.6076 0.1098 0.8941; 0.5849 0.3609 0.1203; 0.6738 0.3557 0.3647; 0.5793 0.3522 0.6159; 0.6586 0.3563 0.8703; 0.6531 0.6251 0.1557; 0.6123 0.6179 0.4038; 0.6343 0.6103 0.6540; 0.6104 0.6148 0.9049; 0.5954 0.8705 0.1321; 0.6687 0.8667 0.3832; 0.5803 0.8589 0.6318; 0.6664 0.8543 0.8760; 0.8907 0.1369 0.1527; 0.8613 0.1092 0.4029; 0.8859 0.1461 0.6544; 0.8566 0.1295 0.9031; 0.8333 0.3952 0.1264; 0.9189 0.3898 0.3810; 0.8231 0.4046 0.6181; 0.9056 0.3859 0.8780; 0.9039 0.6285 0.1450; 0.8869 0.6400 0.6612; 0.8580 0.6322 0.9045; 0.8474 0.8834 0.1513; 0.8345 0.9015 0.6106; 0.9108 0.8889 0.8839", "N": "0.1358 0.1136 0.6544; 0.8695 0.6569 0.3996"}}, "run_times": ["tighter r²SCAN+rVV10 relaxations of the phases in our DFT code, 6 runs (95 atoms): 40 to 92 s each on 8 vCPUs (AMD EPYC 9755, Intel Xeon).", "one route's r²SCAN+rVV10 relaxations and elastic bands in our DFT code, with starts and steps from PET-MAD, 3 runs (95 atoms): 709 to 943 s each on 8 vCPUs (AMD EPYC 9755).", "a search for paths with PET-MAD, and its r²SCAN+rVV10 saddles in our DFT code, 2 runs (95 atoms): 1,028 to 1,389 s each on 16 vCPUs (AMD EPYC 9755, Intel Xeon 6975P-C).", "r²SCAN+rVV10 single points in our DFT code, with a search for lower electronic states and Bader charges (95 atoms): 1,554 s on 8 vCPUs (AMD EPYC 9755).", "the phases, bands and saddle relaxed again in r²SCAN, in our DFT code, with steps from PET-MAD (95 atoms): 1,838 s on 8 vCPUs (AMD EPYC 9755).", "tighter r²SCAN relaxations of the phases in our DFT code (95 atoms): 213 s on 8 vCPUs (AMD EPYC 9755).", "r²SCAN single points in our DFT code, with a search for lower electronic states (95 atoms): 892 s on 8 vCPUs (AMD EPYC 9755).", "the phases, bands and saddle relaxed again in PBEsol, in our DFT code, with steps from PET-MAD (95 atoms): 1,372 s on 8 vCPUs (AMD EPYC 9755).", "tighter PBEsol relaxations of the phases in our DFT code (95 atoms): 171 s on 8 vCPUs (AMD EPYC 9755).", "PBEsol single points in our DFT code, with a search for lower electronic states (95 atoms): 164 s on 8 vCPUs (AMD EPYC 9755).", "the phases, bands and saddle relaxed again in LDA, in our DFT code, with steps from PET-MAD (95 atoms): 1,366 s on 8 vCPUs (AMD EPYC 9755).", "tighter LDA relaxations of the phases in our DFT code (95 atoms): 113 s on 8 vCPUs (AMD EPYC 9755).", "LDA single points in our DFT code, with a search for lower electronic states (95 atoms): 173 s on 8 vCPUs (AMD EPYC 9755).", "HSE06 single points in our DFT code, with a search for lower electronic states (95 atoms): 58 s on one H100.", "r²SCAN+rVV10 single points in our DFT code, with a search for lower electronic states and Berry phases (95 atoms): 2,049 s on 8 vCPUs (AMD EPYC 9755).", "r²SCAN single points in our DFT code, with a search for lower electronic states and Berry phases (95 atoms): 1,651 s on 8 vCPUs (AMD EPYC 9755).", "PBEsol single points in our DFT code, with a search for lower electronic states and Berry phases (95 atoms): 589 s on 8 vCPUs (AMD EPYC 9755).", "LDA single points in our DFT code, with a search for lower electronic states and Berry phases (95 atoms): 402 s on 8 vCPUs (AMD EPYC 9755)."]}